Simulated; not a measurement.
{"formula": "BaCa(CO3)2", "space_group": "P321", "property": "point defect", "of": {"defect": "interstitial Ba"}, "method": {"name": "r²SCAN supercell at one k-point, searched from several starting structures in PBEsol, corrected for its size, and set against HSE06's band edges", "program": "VASP 6.6.1, with our DFT code for the band edges and the permittivity, and pydefect 0.10.1 for the correction"}, "notes": ["Charges from +2 to −4 were calculated, in a supercell of 90 atoms whose images lie 10.6 Å apart. There, at one mean-value k-point, away from Γ, VASP relaxed 16 defect structures with PBEsol, and then, with r²SCAN, the best at each charge that the defect held. A relaxation stops, often at its first step in the second functional, once it is predicted to gain under 4 meV more in the first or 8 meV in the second, and that gain is counted. One that runs out of steps may have up to 50 meV left. The size correction (after Kumagai and Oba) uses a static permittivity of 7.0 to 7.9 by axis.", "Only its likeliest places were calculated, so a lower one may have been missed. Only the nearest neighbours are listed, so longer bonds may be left out.", "The remaining notes are on the crystal's structure and ground state.", "The gap in r²SCAN is typically 20 to 30% too narrow, by our tests."], "caution": "Some of these results are doubtful; see the notes after them.", "structure": {"cell": {"a": 8.69, "c": 6.125}, "sites": [["Ba", "3e", 0.3122, 0, 0], ["Ca", "3f", 0.6387, 0, 0.5], ["C", "2c", 0, 0, 0.2656], ["C", "2d", "1/3", "2/3", 0.1833], ["C", "2d", "1/3", "2/3", 0.6439], ["O", "6g", 0.0051, 0.8547, 0.2593], ["O", "6g", 0.1791, 0.6539, 0.1807], ["O", "6g", 0.1902, 0.5139, 0.6401]], "relaxed_in": "r²SCAN", "starting_structure": "a measured one from the Crystallography Open Database"}, "values": {"stable_charges": null, "transition_levels": null}, "ground_state": {"method": "r²SCAN", "program": "our DFT code", "energy_above_hull_meV_per_atom": 0, "magnetic_order": "none"}, "notes_on_the_results": {"notes": ["The band edges are HSE06's, by our DFT code, 6.1 eV apart. Aligned by the mean electrostatic potential, HSE06's valence-band top lies 0.88 eV below r²SCAN's, and its conduction-band bottom 0.47 eV above r²SCAN's, whose gap is 4.75 eV with the supercell's settings. Unless it is said below, a deep level stays put while those edges move, so its depth changes by that edge's shift.", "The defect's levels aren't settled, since at a charge of 0 a run didn't finish or didn't settle.", "The study goes on without counting those runs of the defect, so none of the numbers below is settled. As the Fermi level rises through the gap, the defect's charge goes from +2 to 0, then −4. (+2/0) lies 3.92 eV above the valence-band top and 2.18 eV below the conduction-band bottom. It takes more than one electron at once (negative U), and there the charge +1 lies 0.66 eV higher. (0/−4) lies 4.38 eV above the valence-band top and 1.71 eV below the conduction-band bottom. It takes more than one electron at once (negative U), and there the charge −1 lies 0.87 eV higher, −2 lies 0.14 eV higher and −3 lies 1.00 eV higher.", "At a charge of +2, it has 10 O at 2.51 to 3.00 Å and 2 C at 3.06 Å, and 2 O atoms have moved 0.8 to 0.9 Å away from it. At a charge of 0, it has 9 O at 2.50 to 3.02 Å and 2 C at 2.82 Å, and 2 O atoms have moved 0.6 to 0.8 Å away from it. At a charge of −4, it has 9 O at 2.49 to 3.01 Å and 2 C at 2.83 Å, and 2 O atoms have moved 0.6 to 0.8 Å away from it.", "Formation energy, not settled: 4.08 eV with the Fermi level in mid-gap (−2.02 eV at the valence-band top and −1.04 eV at the conduction-band bottom), under the conditions of growth that favour the defect most, with a chemical potential, counted from the element at 0 K, of −3.66 eV for Ba, in equilibrium with elemental C, solid BaCO₃ from the Materials Project, solid CaCO₃ from the Materials Project and solid CaO from the Materials Project. Under the conditions that favour it least, it costs 3.40 eV more. Where the energy is below zero, the defect would form until it had moved the Fermi level.", "At a charge of 0 at least one starting structure didn't settle, or rearranged the whole cell, and is left out. At a charge of −4 the defect has more electrons than its kind usually holds. The extra electrons may be trapped on the host's atoms beside it, and no run shows whether they would be lower if trapped far away.", "Another form of this crystal is 3 meV per atom lower, so this one may be unstable to a distortion that this supercell can't hold."], "on_the_method": {"known_error": "This sort of defect wasn't checked systematically, but donors' levels deeper than 0.1 eV were 0.4 eV from measured ones on average, and anion vacancies' 0.6 eV; formation energies were 0.5 eV off for Schottky and Frenkel pairs, nearly all in halides, and a like calculation of neutral oxygen vacancies was 0.8 eV off."}}, "run_times": {"this_property": ["Our DFT code, r²SCAN single point (30 atoms, 36 k-points): 22 s on 4 vCPUs (AMD EPYC).", "Our DFT code, HSE06 single point (30 atoms, 18 k-points): 71 s on 16 vCPUs (AMD EPYC).", "Our DFT code, r²SCAN single point with band energies (30 atoms, 60 k-points, bands at 4 k-points): 23 s on 4 vCPUs (AMD EPYC).", "Our DFT code, r²SCAN DFPT Γ-point phonons, permittivity and Born charges with their ground state (30 atoms, 36 k-points, further k-points of its own for the field's response): 93 s on 16 vCPUs (AMD EPYC).", "pydefect, finite-size charge corrections, 23 runs: 2 to 3 s each on 4 vCPUs, summing to 58 s.", "Its runs, timed or not, include those on the perfect crystal, and any on an element, but not those behind its hull of competing phases."]}}